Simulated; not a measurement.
{"formula": "MgFeCr4O8", "space_group": "Cm", "property": "Bader charges", "method": {"name": "r²SCAN+U (U = 2.5 eV on Fe and 1 eV on Cr), with Bader's analysis of the density", "program": "our DFT code", "known_error": "In our tests on over 100 crystals, our DFT code's and VASP's mean charges of an element differed by 0.01 e in the median, and by about 0.3 e at most, in perchlorates, where our DFT code's match a calculation with all the electrons."}, "notes": ["Sites are numbered by element in the order of the structure's list, and are given only where an element's atoms differ by 0.05 e or more.", "A Bader charge is not an oxidation state: in a salt it's usually smaller, and in an alloy it also counts how the atoms share the space.", "Our own script averages the atoms' charges, and gives any maximum of the density on a bond between two like atoms of a non-metal or metalloid to those atoms.", "The remaining notes are on the crystal's structure and ground state.", "In our tests on oxides, the gap in r²SCAN with a U missed measured ones by 0.5 eV on average, and was about as often too wide as too narrow.", "r²SCAN+U can choose the wrong magnetic order, or give one to a crystal that really has none.", "With a U, an order of the d orbitals can distort a crystal far more than it really does."], "caution": "The crystal's structure or ground state is in some doubt; see the notes after the results.", "structure": {"cell": {"a": 10.237, "b": 5.92, "c": 5.873, "beta": 124.46}, "sites": [["Mg", "2a", 0, 0, 0], ["Fe", "2a", 0.2491, 0, 0.7506], ["Cr", "2a", 0.6253, 0, 0.3752], ["Cr", "2a", 0.6247, 0, 0.8755], ["Cr", "4b", 0.3741, 0.2502, 0.3749], ["O", "2a", 0.3888, 0, 0.1626], ["O", "2a", 0.3892, 0, 0.616], ["O", "2a", 0.8613, 0, 0.1341], ["O", "2a", 0.8624, 0, 0.5922], ["O", "4b", 0.1098, 0.2729, 0.611], ["O", "4b", 0.137, 0.2706, 0.1373]], "relaxed_in": "r²SCAN+U (U = 2.5 eV on Fe and 1 eV on Cr)", "starting_structure": "a calculated one from the Materials Project"}, "values": {"mean_charges_e": {"Mg": 1.75, "Fe": 1.44, "Cr": 1.85, "O": -1.33}, "charges_of_unlike_sites_e": {"O1": -1.29, "O2": -1.29, "O3": -1.36, "O4": -1.36, "O5": -1.29, "O6": -1.36}, "mean_basin_volumes_Å3": {"Mg": 5.2, "Fe": 11.5, "Cr": 7.7, "O": 12.4}}, "ground_state": {"method": "r²SCAN+U", "program": "our DFT code", "energy_above_hull_meV_per_atom": 2, "magnetic_order": "ferrimagnetic", "kind_of_order_is_decided_in_this_method": false}, "notes_on_the_results": {"notes": ["The remaining notes are on the crystal's structure and ground state.", "The crystal's structure is within 0.1 Å of space group F-43m.", "The crystal's relaxation began in space group F-43m with 14 atoms in the primitive cell, and didn't keep that symmetry.", "The magnetic order is undecided, since the lowest states are too close to rank with confidence.", "The gap depends on the order: in r²SCAN+U and on the same k-points, another state, with opposed spins and no net moment, has a gap that is 0.25 eV wider.", "The magnetic order is in doubt, since the runs that ranked the orders may have filled the orbitals differently."]}, "run_times": {"this_property": ["Our DFT code, r²SCAN+U single point with Bader charges (14 atoms, 432 k-points, spin-polarised): 67 s on 16 vCPUs (AMD EPYC)."]}}